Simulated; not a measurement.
{"formula": "Cu2Fe2Br7", "space_group": "C2/c", "property": "electric field gradients and quadrupole couplings", "method": {"name": "r²SCAN+U+rVV10 (U = 2.5 eV on Fe)", "program": "dft", "known_error": "In our tests on 74 crystals, none a known magnet or with a U, 83 quadrupole couplings lay typically 10% from the measured ones, but small ones can be far off, and in four salts with nearly degenerate d orbitals Fe's Mössbauer splittings were mostly 1.6 to 3 times too large."}, "notes": ["The gradients are for atoms at rest. Vzz is the tensor's principal value of largest size. A coupling is the size of eQVzz/h, for the isotope's tabulated quadrupole moment Q (Stone, IAEA, INDC(NDS)-0833, 2021). A site's number counts its element's sites in the structure's order.", "The gradients are those of the magnetic state, whose order, uneven filling of the orbitals or slight distortion can give a site a gradient or an asymmetry that the structure's symmetry forbids. Where it makes a site's atoms differ, the largest is given. An NQR line leaves out the hyperfine field of that order, which would split it.", "The remaining notes are on the crystal's structure and ground state.", "r²SCAN binds monovalent Cu in halides too weakly against divalent Cu and the metal, by 0.3 to 0.5 eV for each Cu atom in our tests against measurement. So it makes the real CuCl, CuBr and CuI unstable, and halides with less Cu too stable.", "In our tests on five chlorides and bromides, the gap in r²SCAN with a U was up to 1.5 eV too narrow.", "r²SCAN+U+rVV10 can choose the wrong magnetic order, or give one to a crystal that really has none."], "caution": "Some of these results are doubtful; see the notes after them.", "values": {"sites": {"Cu": {"Vzz_1e21_V_per_m2": 8.8, "asymmetry": 0.47, "Vzz_axis": "at 84° to its shortest bond (to Br)", "isotope": "63Cu", "quadrupole_coupling_size_MHz": 46.8, "highest_NQR_line_MHz": 24.2}, "Fe": {"Vzz_1e21_V_per_m2": 15.3, "asymmetry": 0.43}, "Br1": {"Vzz_1e21_V_per_m2": -18.1, "asymmetry": 0.96, "isotope": "79Br", "quadrupole_coupling_size_MHz": 135, "highest_NQR_line_MHz": 77.4}, "Br2": {"Vzz_1e21_V_per_m2": -20.1, "asymmetry": 0.43, "isotope": "79Br", "quadrupole_coupling_size_MHz": 150, "highest_NQR_line_MHz": 77.2}, "Br3": {"Vzz_1e21_V_per_m2": -20.0, "asymmetry": 0.21, "isotope": "79Br", "quadrupole_coupling_size_MHz": 149, "highest_NQR_line_MHz": 75.0}, "Br4": {"Vzz_1e21_V_per_m2": 15.4, "asymmetry": 0.8, "isotope": "79Br", "quadrupole_coupling_size_MHz": 115, "highest_NQR_line_MHz": 63.2}}}, "structure": {"cell": {"a": 9.658, "b": 10.739, "c": 12.989, "beta": 108.08}, "sites": [["Cu", "8f", 0.0583, 0.1551, 0.1652], ["Fe", "8f", 0.1927, 0.4783, 0.2047], ["Br", "4e", 0, 0.5974, 0.25], ["Br", "8f", 0.1122, 0.3243, 0.064], ["Br", "8f", 0.1048, 0.0587, 0.6329], ["Br", "8f", 0.2001, 0.163, 0.3653]], "relaxed_in": "r²SCAN+U+rVV10 (U = 2.5 eV on Fe)", "starting_structure": "a calculated one from the Alexandria database"}, "ground_state": {"method": "r²SCAN+U+rVV10", "program": "dft", "energy_above_hull_meV_per_atom": 104, "magnetic_order": "antiferromagnetic"}, "notes_on_the_results": {"notes": ["By Löwdin's projections, Cu's d orbitals hold 9.70 electrons, and dxy + dx²−y² − (dxz + dyz)/2 − dz² is +0.18, with z along the axis of Vzz. These counts move charge from anions to cations, so they compare only between sites with like neighbours, and to about 0.03 electron. A positive imbalance makes Vzz more positive, but uneven p orbitals, which aren't counted, often outweigh it.", "Where the asymmetry is near 1, Vzz's sign and axis say little.", "The remaining notes are on the crystal's structure and ground state.", "The crystal's relaxation moved far from the starting structure.", "The electrons with a U may settle in several states, and this is the lowest that a search found in this cell."]}, "run_times": {"this_property": ["r²SCAN+U+rVV10 single point with electric field gradients (22 atoms, 60 k-points, spin-polarised): 1.9 min on 16 vCPUs (Intel Xeon).", "r²SCAN+U+rVV10 single point (22 atoms, 60 k-points, spin-polarised): 1.8 min on 16 vCPUs (Intel Xeon).", "Together these used 60 vCPU-minutes."]}}